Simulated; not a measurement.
{"formula": "Tl2GaPaF8", "space_group": "I-4m2", "property": "effective masses", "method": {"name": "r²SCAN without spin–orbit coupling or phonons, as the bare bands' conductivity masses, averaged over each edge's carriers at 300 K", "program": "The DFT code and BoltzTraP2 26.3.1"}, "notes": ["A carrier's mass is the harmonic mean over directions.", "The distance to the next band is the least at one k-point, among the states within 0.1 eV of the edge.", "A density-of-states mass gives the effective density of states at 300 K, and can lie under the conductivity mass where a band isn't parabolic.", "In reality an actinide's 5f bands are much changed by spin–orbit coupling and by correlation, which are left out, so the figures for any edge that is made of them are only a rough guide.", "Coordinates of k are in the reciprocal axes of the conventional cell.", "The remaining notes are on the crystal's structure and ground state.", "Few compounds of Pa have been made, so a missing competing phase is likelier than usual.", "Where empty 5f levels set the gap, that in r²SCAN can be far narrower than a hybrid functional's, and we haven't tested it against measurement.", "With spin–orbit coupling a gap in r²SCAN is usually too narrow, so it needn't be nearer the real one than the gap without."], "caution": "Some of these results are doubtful; see the notes after them.", "values": {"electron_mass_mₑ": 40, "electron_masses_by_direction_mₑ": {"in the ab plane": 37, "along c": 47}, "electron_density_of_states_mass_mₑ": 30, "effective_density_of_conduction_states_at_300_K_per_cm3": 4.2e+21, "conduction_bottom_at": "zone-boundary point k = (0, 0, 1)", "distance_to_the_next_conduction_band_eV": 0.0, "hole_mass_mₑ": 2.4, "hole_masses_by_direction_mₑ": {"in the ab plane": 2.9, "along c": 1.8}, "hole_density_of_states_mass_mₑ": 4.0, "effective_density_of_valence_states_at_300_K_per_cm3": 2e+20, "valence_top_at": "zone-boundary point k = (0.5, 0.5, 0)", "distance_to_the_next_valence_band_eV": 0.13}, "structure": {"cell": {"a": 6.147, "c": 11.82}, "sites": [["Tl", "2a", 0, 0, 0], ["Tl", "2c", 0, 0.5, 0.25], ["Ga", "2b", 0, 0, 0.5], ["Pa", "2d", 0, 0.5, 0.75], ["F", "16j", 0.2052, 0.2888, 0.6415]], "relaxed_in": "r²SCAN", "starting_structure": "a calculated one from the Alexandria database"}, "ground_state": {"method": "r²SCAN", "program": "dft", "energy_above_hull_meV_per_atom": 109, "magnetic_order": "none"}, "notes_on_the_results": {"notes": ["With spin–orbit coupling the conduction bottom is at Γ, so the electrons' masses may differ from these."], "on_the_method": {"known_error": "We have no test on bands as narrow as its electrons', whose masses depend strongly on the functional, and whose real carriers often hop as small polarons."}}, "run_times": {"this_property": ["r²SCAN single point with band energies (12 atoms, 75 k-points, bands at 30 k-points): 20 s on 4 vCPUs (Intel Xeon).", "r²SCAN single point with band energies, 4 runs (12 atoms, 75 k-points): from 5 s (bands at 89 k-points) to 46 s (bands at 320 k-points) on 16 vCPUs, summing to 1.7 min.", "BoltzTraP2, band interpolation and Boltzmann transport (12 atoms, 9 bands, 241 irreducible k-points): 13 s on 4 vCPUs (Intel Xeon).", "Together these used 30 vCPU-minutes."]}}